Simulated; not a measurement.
{"formula": "TiWO4", "space_group": "P2/m", "property": "orbital make-up of the electronic states", "method": {"name": "r²SCAN+U (U = 1.4 eV on Ti and 3 eV on W), with Löwdin's projections of the states", "program": "our DFT code", "known_error": "In our tests on eleven compounds of Cr to Ni, VASP's U, which acts on other orbitals than our DFT code's, gave the d states 1 to 9 points more of the valence edge, in one made the lowest empty state another band's, and moved the d states' centre up by up to 0.4 eV and the anion's p down by up to 0.6 in the five where those were compared, while another choice of orbitals often changes a share by 10 to 60% of itself."}, "notes": ["Our DFT code projects the states on free atoms' orbitals, made orthogonal by Löwdin's method, and our own script averages over energy, so counts and shares are approximate.", "A shell's centre is the mean energy of the middle 80% of its filled states, over all its element's atoms, and its marks are the means around their 10% and 90% points. Its count includes its share of the bonds, so a formally empty shell has one too.", "What a shell has below the lowest energy that is counted, as in the 2s bands of N, O and F, is left out, so its count can be short.", "Energies are from the valence-band top, and states are counted down to −12 eV. A shell may have gaps between its marks, so its centre is a mean and needn't be a level. Weight in a distant band can pull a mark far out, and the centre too.", "The U lowers the filled states of the shell that it acts on and raises the empty ones, so these figures depend on its size.", "The shares of the highest filled and the lowest empty state are means over any states that are degenerate with them. Those within 0.3 eV can differ, since a flatter band nearby can outweigh that state.", "The rest of the states lies in shells that aren't named, such as most elements' outer s, or in no orbital, as between the atoms. Most metals' empty p shells aren't projected on, so their neighbours' counts and shares take in part of that weight.", "These states are calculated without spin–orbit coupling, which would split W 5d.", "The remaining notes are on the crystal's structure and ground state.", "The gap in r²SCAN+U may be too narrow, but a U on Mo or W can also open a gap in a crystal that is really a metal.", "The magnetic orders were compared without spin–orbit coupling, which is strong on W, and can change which is lowest.", "r²SCAN+U can choose the wrong magnetic order, or give one to a crystal that really has none."], "caution": "The crystal's structure or ground state is in some doubt; see the notes after the results.", "structure": {"cell": {"a": 4.703, "b": 2.992, "c": 14.124, "beta": 90.36}, "sites": [["Ti", "1a", 0, 0, 0], ["Ti", "2n", 0.4983, 0.5, 0.1593], ["W", "1h", 0.5, 0.5, 0.5], ["W", "2m", -0.0026, 0, 0.3257], ["O", "2m", 0.2824, 0, 0.4298], ["O", "2m", 0.304, 0, 0.7746], ["O", "2m", 0.315, 0, 0.0956], ["O", "2n", 0.1849, 0.5, 0.9354], ["O", "2n", 0.2157, 0.5, 0.6033], ["O", "2n", 0.212, 0.5, 0.2569]], "relaxed_in": "r²SCAN+U (U = 1.4 eV on Ti and 3 eV on W)", "starting_structure": "a calculated one from the Materials Project"}, "values": {"filled_shells": {"Ti 3d": {"electrons_per_atom": 1.8, "centre_eV": -5.35, "lower_mark_eV": -6.9, "upper_mark_eV": -2.9}, "W 5d": {"electrons_per_atom": 3.5, "centre_eV": -4.25, "lower_mark_eV": -7.6, "upper_mark_eV": -0.5}, "O 2p": {"electrons_per_atom": 4.9, "centre_eV": -4.82, "lower_mark_eV": -7.1, "upper_mark_eV": -2.8}}, "shares_within_0.3_eV_of_the_valence_band_top_percent": {"W 5d": 56, "O 2p": 33, "Ti 3d": 9, "the rest": 2}, "shares_within_0.3_eV_of_the_conduction_band_bottom_percent": {"Ti 3d": 83, "W 5d": 10, "O 2p": 6, "the rest": 2}, "shares_of_the_highest_filled_state_percent": {"W 5d": 54, "O 2p": 37, "Ti 3d": 9, "the rest": 1}, "shares_of_the_lowest_empty_state_percent": {"Ti 3d": 87, "W 5d": 9, "O 2p": 3, "the rest": 1}}, "ground_state": {"method": "r²SCAN+U", "program": "our DFT code", "energy_above_hull_meV_per_atom": 13, "magnetic_order": "antiferromagnetic"}, "notes_on_the_results": {"notes": ["The remaining notes are on the crystal's structure and ground state.", "One compound that might be among its lowest competing phases, W₈O₂₁ (from the Materials Project, space group Pbam, with 116 atoms in its primitive cell), went uncalculated, so the energy above the hull may be too low.", "In its magnetic order, a distortion shifts atoms by up to 0.01 Å, which is averaged out in the structure that is given.", "The electrons with a U may settle in several states, and this is the lowest that a search found in this cell.", "A U works against bonds between atoms of Mo or W, and favours moments in their place: in our tests with r²SCAN, it removed the pairs of MoO₂'s measured structure, and took the real La₂Mo₂O₇ from 9 to 67 meV per atom above the hull. Here such atoms have moments and lie near enough to bond, so those moments, the structure and any gap may be false, and the crystal may seem more stable than it is."]}, "run_times": {"this_property": ["Our DFT code, r²SCAN+U single point with density of states (36 atoms, 108 k-points, 484-point k-mesh for the density of states, spin-polarised): 7.6 min on 16 vCPUs (AMD EPYC)."]}}